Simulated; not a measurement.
{"formula": "NaSbBr2Cl4", "space_group": "P4_2/m", "property": "band gap", "method": {"name": "HSE06, without phonons or spin–orbit coupling, but for the values that name the coupling", "program": "dft", "known_error": "In our tests on 31 oxides and halides of Zn, Cd, Ga, In, Ge, Sn or Sb, HSE06's gap was nearly always narrower than the measured one, by 0.55 eV on average."}, "notes": ["HSE06's band edges were sought on its k-mesh, at points where the ground state's bands lie at or near their edges, and where its own levels pointed to a narrower gap. So a place that symmetry doesn't fix is usually taken from those bands, and is only rough.", "The change that spin–orbit coupling makes to the gap is from HSE06 made self-consistent with it.", "Coordinates of k are in the reciprocal axes of the conventional cell."], "values": {"band_gap_eV": 2.79, "gap_type": "indirect", "valence_top_at": "near k = (0.33, 0.08, 0.5)", "conduction_bottom_at": "Γ", "least_direct_gap_eV": 2.84, "least_direct_gap_at": "Γ", "band_gap_with_spin_orbit_eV": 2.74, "least_direct_gap_with_spin_orbit_eV": 2.79}, "structure": {"cell": {"a": 6.379, "c": 10.798}, "sites": [["Na", "2e", 0, 0, 0.25], ["Sb", "2c", 0, 0.5, 0], ["Br", "4j", 0.2381, 0.1785, 0], ["Cl", "8k", 0.2182, 0.6532, 0.1576]], "relaxed_in": "r²SCAN+rVV10", "starting_structure": "a calculated one, made by putting other elements into a structure from the Materials Project or the Crystallography Open Database and relaxing it with the learned potential PET-OMat"}, "ground_state": {"method": "r²SCAN+rVV10", "program": "dft", "energy_above_hull_meV_per_atom": 0, "band_gap_eV": 1.98, "band_gap_with_spin_orbit_eV": 1.93, "magnetic_order": "none"}, "run_times": {"this_property": ["HSE06 single point with band energies, 2 runs (16 atoms): 12 s (8 k-points, bands at 2 k-points) and 25 s (32 k-points, bands at 1 k-point) on 16 vCPUs (Intel Xeon).", "HSE06+SOC single point with band energies (16 atoms, 8 k-points, bands at 2 k-points): 2.3 min on 16 vCPUs (Intel Xeon).", "Together these used 47 vCPU-minutes."]}}